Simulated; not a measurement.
{"formula": "Ti3VC4", "space_group": "I4/mmm", "property": "orbital make-up of the electronic states", "method": {"name": "r²SCAN, with Löwdin's projections of the states", "program": "our DFT code", "known_error": "In our tests on 61 crystals, our DFT code and VASP agreed within 0.05 eV on a centre and 1 point on a share nine times in ten, but another choice of orbitals often changes a share by 10 to 60% of itself, and typically moves a centre by 0.1 eV, or by 0.3 for an early metal's d and 0.7 for a metal's p."}, "notes": ["Our DFT code projects the states on free atoms' orbitals, made orthogonal by Löwdin's method, and our own script averages over energy, so counts and shares are approximate.", "A shell's centre is the mean energy of the middle 80% of its filled states, over all its element's atoms, and its marks are the means around their 10% and 90% points. Its count includes its share of the bonds, so a formally empty shell has one too.", "Energies are from the Fermi level, and states are counted down to −17 eV. A shell may have gaps between its marks, so its centre is a mean and needn't be a level. Weight in a distant band can pull a mark far out, and the centre too.", "Densities of states are of both spins, and are converged to about 5%, except beside narrow peaks and in dips. Those at the Fermi level are averaged over about 0.1 eV, so beside a steep edge they take in its tail.", "The rest of the states lies in shells that aren't named, such as most elements' outer s, or in no orbital, as between the atoms. Most metals' empty p shells aren't projected on, so their neighbours' counts and shares take in part of that weight."], "caution": "The crystal's structure or ground state is in some doubt; see the notes after the results.", "values": {"filled_shells": {"Ti 3d": {"electrons_per_atom": 2.7, "centre_eV": null, "lower_mark_eV": null, "upper_mark_eV": -1.5}, "V 3d": {"electrons_per_atom": 3.7, "centre_eV": -3.47, "lower_mark_eV": null, "upper_mark_eV": -1.1}, "C 2p": {"electrons_per_atom": 3.3, "centre_eV": -3.64, "lower_mark_eV": -5.4, "upper_mark_eV": -1.7}}, "states_at_the_fermi_level_per_eV_per_atom": 0.29, "mean_states_per_eV_per_atom_in_ranges_from_the_fermi_level": {"−1.5 to 0 eV": 0.18, "−0.3 to 0 eV": 0.24, "0 to 0.3 eV": 0.36, "0 to 1.5 eV": 0.53}, "shares_at_the_fermi_level_percent": {"Ti 3d": 37, "V 3d": 35, "C 2p": 26, "the rest": 2}, "states_at_the_fermi_level_per_eV_per_atom_of_its_element": {"Ti 3d": 0.28, "V 3d": 0.82, "C 2p": 0.15}}, "structure": {"cell": {"a": 4.28, "c": 8.551}, "sites": [["Ti", "2a", 0, 0, 0], ["Ti", "4d", 0, 0.5, 0.25], ["V", "2b", 0, 0, 0.5], ["C", "4c", 0, 0.5, 0], ["C", "4e", 0, 0, 0.2524]], "relaxed_in": "r²SCAN", "starting_structure": "a calculated one from the Alexandria database"}, "ground_state": {"method": "r²SCAN", "program": "our DFT code", "energy_above_hull_meV_per_atom": 21, "magnetic_order": "none"}, "notes_on_the_results": {"notes": ["Part of Ti 3d lies far down, among the s bands, which pull its lower mark down to −9.0 eV, and can pull its centre too, which comes out at −3.68 eV, so neither is given as a value.", "Part of V 3d lies far down, among the s bands, which pull its lower mark down to −7.5 eV, so that isn't given as a value.", "Within 1.5 eV of the Fermi level the density of states, per eV and atom and averaged over about 0.1 eV, is highest (0.83) at +1.40 eV. Within 1.5 eV of the Fermi level it is lowest (0.12) at −0.80 eV.", "The remaining notes are on the crystal's structure and ground state.", "Another structure of this formula, one from Alexandria in space group Cmmm, lies 7 meV per atom below the crystal."]}, "run_times": {"this_property": ["Our DFT code, r²SCAN single point with density of states (8 atoms, 9×9×9 k-mesh, 17×17×17 k-mesh for the density of states): 12 s on 16 vCPUs (AMD EPYC)."]}}